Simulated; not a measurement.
{"step": "CH3C* → CH3* + C*", "face": "Pt(111)", "about": "Part of a network of reactions for the thermal atomic layer deposition of Pt on itself. The slab was cut from the crystal at rev-vdW-DF2's lattice (a = 3.954 Å), and is 6.8 Å thick, with its lowest 50% of atoms held. In rev-vdW-DF2's tests of this slab with Cl, CO and an adatom, a finer k-mesh than the energies' moved an energy of adsorption by up to 0.02 eV (1.5%), a wider cell (where the site was the same) by 0.03 eV (1.7%), and more held layers by 0.04 eV (2.7%), where the percentages are of those energies' mean size.", "method": "Plane-wave PAW DFT in our DFT code. rev-vdW-DF2 made the structures and vibrations, from starts that learned potentials proposed, and r²SCAN+rVV10, optB88-vdW and RPBE are single points on those structures. optB88-vdW is close kin to rev-vdW-DF2, so their agreement shows little, and RPBE has no dispersion, so it binds large fragments too weakly. A star marks what is adsorbed. Each fragment is alone in its cell on a clean face, where a film that grows is crowded and rough. Energies are electronic, with no zero-point energy unless they say so. The slab is Pt76, with its lowest 38 atoms held, in a cell of 1.29 nm² by 22.5 Å, with a dipole correction. Its k-mesh is 2×2 shifted for structures and 3×3 shifted for energies, which are extrapolated from a Gaussian smearing of 0.2 eV. Each energy had a search for lower electronic states. rev-vdW-DF2's also tested for a magnet, and the other methods have spin only where it found one. Wavenumbers are with the slab held still, so by the reduced mass the stretch of a bond to one of its atoms is too low, by up to about half where that atom is much the lighter. Reactants and products are each at their lowest found, and apart, from runs that aren't among those timed here. Atoms count as bonded within 1.22 times the sum of their covalent radii plus 0.1 Å, and hollows of different stacking aren't told apart.", "search": "The learned potential PET-MAD began 18 scans and 40 guesses with the bonds half made, and refined the lowest, which it also tried at 24 other places. Another learned potential climbed from 32 copies of the lowest tops. DFT tried 2 of the lowest paths, and a lower one may exist. Moves between sites and conformers are taken to be faster than the step. One calculator jumped between all these structures, which is the likely cause of any warning on its trajectory's energy.", "known_errors": ["Against 15 barriers of small molecules on Ru, Rh, Ir and NiAl, derived from measurements (three are those of functionals that match molecular beams, one of them RPBE), the mean absolute error was 0.41 eV (46% of the mean size) in rev-vdW-DF2, 0.50 (55%) in r²SCAN+rVV10, 0.35 (39%) in optB88-vdW and 0.16 (18%) in RPBE. On average rev-vdW-DF2 put the 7 from the gas 0.56 eV (77%) too low, the 5 splittings on the surface 0.29 eV (31%) too low and the 3 recombinations 0.28 eV (22%) too high. In rev-vdW-DF2, 29 differences between them of over 0.2 eV (0.87 on average) were 58% off, and 86% had the right sign. So rev-vdW-DF2 missed our pass mark (0.2 eV and 25%, with differences under 50% off and 85% right in sign). RPBE met it. Trends between faces are barely tested. No measured case had a halogen, a precursor or a large ligand, or was on Mo or a silicide.", "A random 162 steps were searched again on PET-MAD alone, about three times as hard and from another seed. In rev-vdW-DF2 its top was over 0.1 eV lower (about 14% of a typical barrier) in 24, and that much higher in 11. Only 10 of the lower ones were converged saddles that lead to the products, and those were at most 0.5 eV lower.", "As a test of the program alone, VASP made r²SCAN+rVV10 single points on the same structures for 1099 steps of smaller fragments without spin. Its barriers differed from our DFT code's by a mean 0.004 eV (0.6% of their mean size), and by at most 0.03."], "outcome": "The top is a saddle that was converged on DFT's forces, with a negative curvature along its mode. DFT relaxations from its two sides gave the structures before and after it. Those could stop at 0.05 eV/Å, so either may be a shelf and no true minimum.", "top_above_the_reactants_eV": {"rev-vdW-DF2": 1.8, "r²SCAN+rVV10": 1.71, "optB88-vdW": 1.88, "RPBE": 2.0, "range": "0.29 eV, 16% of their mean size (0.17 eV without RPBE)"}, "reaction_energy_eV": {"rev-vdW-DF2": 0.89, "r²SCAN+rVV10": 0.73, "optB88-vdW": 0.91, "RPBE": 1.04, "range": "0.31 eV, 35% of their mean size (0.18 eV without RPBE)", "signs": "agree"}, "rates": {"about": "By transition-state theory, at kT/h over the highest in free energy of the top and the two sides, with no tunnelling, diffusion or count of equivalent paths. Where two fragments meet, a constant is per site, and is to be multiplied by both coverages. The adsorbate's atoms vibrate harmonically on a rigid slab, with imaginary modes and those under 50 cm⁻¹ raised to that, which understates the entropy of what is loosely bound.", "°C": [200, 300, 400], "forward": {"rev-vdW-DF2_zero_point_change_to_the_top_eV": -0.07, "rev-vdW-DF2_prefactor_over_the_top_at_300_°C_per_s": "9.3e+12", "log10_rate_constant_per_s": {"rev-vdW-DF2": [-5.5, -2.3, 0.1], "r²SCAN+rVV10": [-4.6, -1.5, 0.7], "optB88-vdW": [-6.3, -2.9, -0.5], "RPBE": [-7.7, -4.0, -1.4], "range": [3.1, 2.5, 2.1], "range_without_RPBE": [1.7, 1.4, 1.2]}}, "backward": {"rev-vdW-DF2_zero_point_change_to_the_top_eV": -0.02, "rev-vdW-DF2_prefactor_over_the_top_at_300_°C_per_s": "1.8e+12", "log10_rate_constant_per_s": {"rev-vdW-DF2": [2.8, 4.4, 5.6], "r²SCAN+rVV10": [2.0, 3.8, 5.1], "optB88-vdW": [2.1, 3.9, 5.2], "RPBE": [2.2, 4.0, 5.2], "range": [0.8, 0.6, 0.5], "range_without_RPBE": [0.8, 0.6, 0.5]}}}, "in_rev-vdW-DF2": {"apart": {"CH3C*": "C to 3 Pt", "CH3*": "C to 1 Pt", "C*": "C to 3 Pt"}, "along_the_path": {"before": {"eV_against_the_top_on_the_structures_mesh": -1.79, "parting_C1–C2_Å": 1.49, "bonded": "C to 3 Pt"}, "top": {"eV_against_the_top_on_the_structures_mesh": 0.0, "parting_C1–C2_Å": 2.0, "bonded": "C to 3 Pt; C to 1 Pt"}, "after": {"eV_against_the_top_on_the_structures_mesh": -0.62, "parting_C1–C2_Å": 2.96, "bonded": "C to 3 Pt; C to 1 Pt"}}, "at_the_top": {"bonds_to_the_slab_Å": {"C1–Pt(s)": [1.91, 1.91, 1.94], "C2–Pt(s)": [2.25]}, "own_bonds_Å": {"C2–H3": 1.09, "C2–H4": 1.1, "C2–H5": 1.09}, "bader_charge_e": -0.12, "bader_charges_e": {"C1": -0.23, "C2": -0.12, "H3": 0.07, "H4": 0.08, "H5": 0.07}, "work_function_eV": {"clean": 5.95, "with_it": 5.45}, "d_band_centre_of_the_bonded_atoms_when_clean_eV": -2.18, "largest_move_of_a_slab_atom_Å": 0.32, "wavenumbers_cm-1": "348i 90 157 323 368 617 625 740 783 1157 1366 1375 2948 3024 3098", "structure_Å": "C1 0.00 0.00 0.82; C2 -0.75 1.04 2.36; H3 -1.81 0.94 2.63; H4 -0.20 0.21 2.84; H5 -0.27 1.98 2.63; Pt(s) -0.68 -1.64 0.11; Pt(s) -1.09 1.47 0.18; Pt(s) 1.76 0.18 0.11"}}, "run_times": ["a search for a fragment's poses with the learned potential PET-MAD (81 atoms): 361 s on 16 vCPUs (Intel Xeon).", "a search for a step's saddles with the learned potential PET-MAD (81 atoms): 752 s on 16 vCPUs (Intel Xeon).", "rev-vdW-DF2 search for a saddle and its ends in our DFT code, with the learned potential PET-MAD choosing the steps (81 atoms): 783 s on 16 vCPUs (AMD EPYC).", "rev-vdW-DF2 relaxation of a slab in our DFT code (76 atoms): 85 s on 16 vCPUs (Intel Xeon).", "rev-vdW-DF2 single point on a slab in our DFT code, with a search for lower electronic states, 3 runs (76 to 81 atoms): 46 to 535 s each on 16 vCPUs (AMD EPYC, Intel Xeon).", "r²SCAN+rVV10 single point on a slab in our DFT code, with a search for lower electronic states, 2 runs (76 to 81 atoms): 208 to 339 s each on 16 vCPUs (AMD EPYC, Intel Xeon).", "optB88-vdW single point on a slab in our DFT code, with a search for lower electronic states, 2 runs (76 to 81 atoms): 71 to 164 s each on 16 vCPUs (AMD EPYC, Intel Xeon).", "RPBE single point on a slab in our DFT code, with a search for lower electronic states, 2 runs (76 to 81 atoms): 76 to 78 s each on 16 vCPUs (AMD EPYC, Intel Xeon).", "searches for saddles and their ends with a learned potential, and not DFT (81 atoms): 23 s on one shared H100.", "rev-vdW-DF2 force constants of an adsorbate by finite differences in our DFT code (81 atoms): 1,173 s on 16 vCPUs (AMD EPYC)."]}